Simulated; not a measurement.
{"formula": "(O2)PtF6", "space_group": "R-3", "property": "plasma frequency and Fermi velocity", "method": {"name": "r²SCAN+rVV10", "program": "The DFT code and BoltzTraP2 26.3.1", "known_error": "In our tests on 28 metals, its plasma frequencies missed the measured ones by 13% in the median and were mostly too high, most of all in the magnets Fe and FeSn, at 1.7 and 2.6 times the measured."}, "notes": ["BoltzTraP2 interpolated the bands from 1676 irreducible k-points. The sums over the Fermi surface are at 300 K, without spin–orbit coupling. The plasma frequency is Drude's, unscreened. All electrons are taken to have one mean free path λ, which isn't calculated. Correlations that make electrons heavier are left out.", "These are the figures of the magnetic order that is given, and can change much with that order.", "The remaining notes are on the crystal's structure and ground state.", "The magnetic orders were compared without spin–orbit coupling, which is strong on Pt, and can change which is lowest.", "r²SCAN+rVV10 can give a metal moments that are too large, or that the real one lacks, and can choose the wrong order."], "caution": "The crystal's structure or ground state is in some doubt; see the notes after the results.", "values": {"plasma_frequency_eV": 0.43, "rms_fermi_velocity_1e5_m_per_s": 0.56, "resistivity_times_mean_free_path_1e-16_ohm_m2": 173, "lowest_plasma_frequency_eV": 0.28, "highest_plasma_frequency_eV": 0.63, "resistivity_times_mean_free_path_along_best_axis_1e-16_ohm_m2": 88.6, "resistivity_times_mean_free_path_along_worst_axis_1e-16_ohm_m2": 330, "spin_polarisation_of_current_percent": 100}, "structure": {"cell": {"a": 14.583, "c": 7.833}, "sites": [["Pt", "3a", 0, 0, 0], ["Pt", "9e", 0.5, 0, 0], ["O", "6c", 0, 0, 0.4259], ["O", "18f", 0.0263, 0.4927, 0.4534], ["F", "18f", 0.0246, 0.2915, 0.292], ["F", "18f", 0.0333, 0.9159, 0.8606], ["F", "18f", 0.0728, 0.5773, 0.8019], ["F", "18f", 0.087, 0.8746, 0.4651]], "relaxed_in": "r²SCAN+rVV10", "starting_structure": "a calculated one from the Materials Project"}, "ground_state": {"method": "r²SCAN+rVV10", "program": "dft", "energy_above_hull_meV_per_atom": 0, "magnetic_order": "ferrimagnetic", "kind_of_order_is_decided_in_this_method": false}, "notes_on_the_results": {"notes": ["The plasma frequency is 0.28 eV in the ab plane and 0.63 along c, with a root mean square of 0.43.", "The resistivity times λ is 330 × 10⁻¹⁶ Ω m² in the ab plane and 88.6 along c, with a harmonic mean of 173.", "The mean plasma frequency is 0.00 eV for the spin of the positive moments and 0.43 eV for the spin of the negative moments, which add in squares. In these sums the two spins have 0.00 and 0.30 states per eV and atom. With one relaxation time, the current's spin polarisation is 100%, in favour of the spin of the negative moments.", "The remaining notes are on the crystal's structure and ground state.", "The crystal's relaxation moved far from the starting structure.", "The crystal's relaxation began in space group Ia-3 with 36 atoms in the primitive cell, and didn't keep that symmetry.", "The magnetic order is undecided, since the states that were compared may fill their orbitals differently.", "The crystal's O₂ or O₃ groups have unpaired electrons, which r²SCAN+rVV10 spreads into a band. The superoxides of K, Rb and Cs are really insulators (Kováčik et al., 2012, arXiv:1206.1423), and this crystal may well be one too."]}, "run_times": {"this_property": ["r²SCAN+rVV10 single point with band energies, 19 runs (36 atoms, 224 k-points, spin-polarised): from 49 s (bands at 32 k-points) to 4.3 min (bands at 311 k-points) on 16 vCPUs, summing to 43 min.", "BoltzTraP2, band interpolation and Boltzmann transport, 5 runs (36 atoms, 21 bands): from 4 s (32 irreducible k-points) to 18 s (1,676 irreducible k-points) on 4 vCPUs (Intel Xeon), summing to 36 s.", "Together these used 11 vCPU-hours."]}}